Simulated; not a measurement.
{"formula": "Mn(N2H5)2(SO4)2", "space_group": "P-1", "property": "relaxed structure and formation energy", "method": {"name": "r²SCAN+U+rVV10 (U = 1.7 eV on Mn)", "program": "dft", "known_error": "On molecular and organic crystals with hydrogen in our tests, none with a Hubbard U, it put 14 formation energies 0.1 eV per atom below their measured enthalpies, and made volumes 5% too small, on average. Its competing phases and elements may have used any of our builds. Put on one zero, their energies agreed within 0.13 meV per atom in nine of ten, but about one magnetic run in fifty ended in another state."}, "notes": ["The hull is built from a list of measured and predicted phases of these elements, in the same method. Most of those were relaxed by a learned potential and then loosely by DFT, which in a few left the potential's cell as it was.", "The energies of the metals with a U, and of O₂, F₂ and Cl₂, each have a shift that is fitted to measured formation enthalpies.", "The formation energy leaves out zero-point energy, which matters with so much hydrogen, and in our tests those of compounds rich in N–H bonds lay 0.06 to 0.19 eV per atom below their measured enthalpies.", "A label such as N1 counts that element's sites, in the structure's order.", "Our list of phases has no other structure of this formula, so none was compared.", "Its gap is called direct or indirect in the zone of the magnetic cell, which is twice as large as the crystal's primitive cell and folds its bands.", "In our tests on oxides of divalent Mn or Ni, the gap in r²SCAN with a U was mostly too narrow, by up to 1.8 eV.", "r²SCAN+U+rVV10 can choose the wrong magnetic order, or give one to a crystal that really has none."], "values": {"formation_energy_eV_per_atom": -0.959, "energy_above_hull_meV_per_atom": 91, "band_gap_eV": 4.5, "gap_is_direct": false, "least_direct_gap_eV": 4.64, "density_g_per_cm3": 2.39, "volume_Å3_per_atom": 8.7, "magnetic_order": "antiferromagnetic", "kind_of_order_is_decided_in_this_method": true, "net_moment_μB_per_formula_unit": 0.0, "dimensions_of_bonding": 1, "is_polar": false, "nearest_neighbours_Å": {"N–H": 1.02, "S–O": 1.48, "Mn–O": 2.17}, "neighbours": {"Mn": "4 O (2 at 2.17 and 2 at 2.19 Å) and 2 N at 2.25 Å [MnO₄N₂ octahedron, angles 84 to 96°]", "N1": "2 H at 1.02 and 1.03 Å (105° apart), 1 N at 1.44 Å and 1 Mn at 2.25 Å (N–N–Mn 115°)", "N2": "3 H (1 at 1.02 and 2 at 1.04 Å) and 1 N at 1.44 Å", "H1 and H4": "1 N at 1.03 to 1.04 Å, facing 1 O at 1.75 to 1.86 Å (N–H···O 160 to 166°)", "H2 and H3": "1 N at 1.02 Å, facing 1 O at 2.10 to 2.23 Å (N–H···O 136 to 140°)", "H5": "1 N at 1.04 Å, facing 1 O at 1.74 Å (N–H···O 157°)", "S": "4 O (3 at 1.48 and 1 at 1.49 Å)", "O1 and O4": "1 S at 1.48 to 1.49 Å and 1 Mn at 2.17 to 2.19 Å (S–O–Mn 127 to 142°)", "O2 and O3": "1 S at 1.48 Å"}, "lowest_mixture_of_other_formulas": [{"formula": "(NH4)2SO4", "space_group": "Pna2_1", "share_of_atoms": 0.72, "formation_energy_eV_per_atom": -0.934, "structure_is_from": "the Materials Project"}, {"formula": "MnSO4", "space_group": "Cmcm", "share_of_atoms": 0.12, "formation_energy_eV_per_atom": -1.83, "structure_is_from": "the Materials Project"}, {"formula": "Mn2(SO4)(OH)2", "space_group": "C2/c", "share_of_atoms": 0.088, "formation_energy_eV_per_atom": -1.693, "structure_is_from": "the Materials Project"}, {"formula": "N2", "share_of_atoms": 0.064}, {"formula": "MnS", "space_group": "Fm-3m", "share_of_atoms": 0.008, "formation_energy_eV_per_atom": -1.107, "structure_is_from": "the Materials Project"}], "energy_above_that_mixture_meV_per_atom": 91}, "measured": ["Measured at 120 K: a = 5.391 Å, b = 5.868 Å, c = 7.395 Å, α = 92.65°, β = 104.33° and γ = 99.25° (Srinivasan et al., Acta Crystallographica E, 2007; COD 2214415). The relaxed volume is 2.4% smaller. In the measured cell, the relaxed fractional coordinates put every atom but H within 0.08 Å of its measured place, and every H within 0.19 Å. A measured place of H is often rough, above all where it was found with X-rays, which hardly see H and put it too near the atom that it is bonded to.", "Measured: volume 8.91 Å³/atom (120 K, diffraction)."], "structure": {"cell": {"a": 5.406, "b": 5.767, "c": 7.332, "alpha": 93.44, "beta": 104.29, "gamma": 99.07}, "sites": [["Mn", "1a", 0, 0, 0], ["N", "2i", 0.0697, 0.8211, 0.2674], ["N", "2i", 0.2666, 0.6756, 0.2872], ["H", "2i", 0.0951, 0.287, 0.7215], ["H", "2i", 0.1279, 0.9349, 0.3884], ["H", "2i", 0.2206, 0.5496, 0.1739], ["H", "2i", 0.2888, 0.5969, 0.4129], ["H", "2i", 0.4387, 0.7856, 0.2888], ["S", "2i", 0.3605, 0.7431, 0.7788], ["O", "2i", 0.1639, 0.7183, 0.8909], ["O", "2i", 0.3077, 0.5275, 0.6446], ["O", "2i", 0.3393, 0.9518, 0.6721], ["O", "2i", 0.3766, 0.2353, 0.0919]], "relaxed_in": "r²SCAN+U+rVV10 (U = 1.7 eV on Mn)", "before_relaxation": {"source": "a measured one from the Crystallography Open Database", "space_group": "P-1", "cell": {"a": 5.391, "b": 5.868, "c": 7.395, "alpha": 92.65, "beta": 104.33, "gamma": 99.25}, "sites": [["Mn", "1a", 0, 0, 0], ["N", "2i", 0.0682, 0.818, 0.2659], ["N", "2i", 0.2616, 0.6696, 0.2857], ["H", "2i", 0.087, 0.2701, 0.7291], ["H", "2i", 0.1181, 0.9284, 0.3665], ["H", "2i", 0.2146, 0.5592, 0.1871], ["H", "2i", 0.273, 0.6002, 0.3943], ["H", "2i", 0.4187, 0.756, 0.2883], ["S", "2i", 0.3625, 0.7506, 0.7798], ["O", "2i", 0.1655, 0.7268, 0.8909], ["O", "2i", 0.3085, 0.5391, 0.6496], ["O", "2i", 0.342, 0.9561, 0.6729], ["O", "2i", 0.3752, 0.23, 0.0925]]}}, "notes_on_the_results": {"notes": ["DFT reaches this structure both by itself and after a learned potential has taken the relaxation's first steps. No distortion of lower symmetry was looked for, except any that an order of spins or orbitals brings, so the crystal may be unstable against one.", "Through its 2 N and 4 O, Mn shares corners with 4 S. Through its 4 O, S shares corners with 2 Mn.", "The strongest bonds, judged by their lengths, form chains, and the shortest contact between those is H–O at 1.75 Å. Between atoms other than H it is N–O at 2.70 Å.", "The formation energy is relative to Mn's fitted energy, N₂ molecules, H₂ molecules, orthorhombic S₈ and O₂'s fitted energy.", "The relaxed crystal is itself among the listed phases, and the Materials Project or the COD lists a sample in its space group.", "Occupations of the d shells' natural orbitals, out of 1 for each spin, with U = 1.7 eV on Mn: Mn, majority 1.00 × 3, 0.99 × 2 and minority 0.10, 0.08, 0.02, 0.01 × 2."]}, "run_times": {"relaxation_and_ground_state": ["The learned potential PET-OMat, first guess at the structure, which DFT may not use (25 atoms): 18 s on 4 vCPUs (AMD EPYC).", "r²SCAN+U+rVV10 single point, 13 runs (spin-polarised): from 6 s (25 atoms, 48 k-points, light settings) to 14 s (50 atoms, 30 k-points, light settings) on 16 vCPUs, summing to 2.1 min.", "r²SCAN+U+rVV10 relaxation, 5 runs (spin-polarised): from 17 s (25 atoms, 32 k-points, 6 steps) to 38 s (50 atoms, 96 k-points, 2 steps) on 16 vCPUs (AMD EPYC), summing to 2.3 min.", "r²SCAN+U+rVV10 single point with band energies, 3 runs (50 atoms, 96 k-points, spin-polarised): from 32 s (bands at 15 k-points) to 68 s (bands at 116 k-points) on 16 vCPUs (AMD EPYC), summing to 2.3 min.", "Together these used 1.8 vCPU-hours."]}}